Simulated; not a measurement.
{"formula": "PuIr6Si4", "space_group": "P-6m2", "property": "magnetic ground state among collinear orders", "method": {"name": "r²SCAN", "program": "dft", "known_error": "On compounds of Ce, Yb and the actinides in our tests, it told rightly whether a magnet has a net moment or is an antiferromagnet in 29 of 41, and gave moments to 30 of 43 that have no magnetic order."}, "notes": ["The moments are spins alone, and a site's is that within a sphere whose radius is about 0.4 of its atom's shortest bond.", "The values with spin–orbit coupling rest on a further run, with no atom moved and the spins started along c. All the others leave it out. A small change in an actinide's spin doesn't show that the coupling matters little.", "A partly filled 5f shell has several states in r²SCAN, and a calculation can end in one that is up to 0.1 eV per atom above the lowest, with another gap and another ranking of the magnetic orders. In our tests, r²SCAN's volumes for metals with moments on plutonium ran from 6% too small to 10% too large.", "The moments on plutonium are the spins alone, without the orbital moment, which opposes the spin and is usually as large or larger. The real moments on plutonium, and their order, may be quite different, and in many such metals they vanish. With five 5f electrons plutonium's real moment is about 1 μB at most, and with six it is zero, so a larger spin here doesn't mean a larger real moment.", "DFT can miss strong correlation in the 5f bands of plutonium, so the real states at the Fermi level may be quite different.", "r²SCAN can give a metal moments that are too large, or that the real one lacks, and can choose the wrong order."], "caution": "Some of these results are doubtful; see the notes after them.", "values": {"magnetic_order": "antiferromagnetic", "kind_of_order_is_decided_in_this_method": true, "net_moment_μB_per_formula_unit": 0.0, "site_moments_μB": {"Pu": [4.66, -4.66]}, "with_spin_orbit": {"sizes_of_spin_moments_μB": {"Pu": 4.42}}, "without_it_on_the_same_k_points": {"sizes_of_spin_moments_μB": {"Pu": 4.66}}, "list_of_orders_from_another_structure_or_filling": [{"order": "the ground state's order (spins opposed in all of the Pu–Pu pairs at 3.84 Å and 2/3 at 6.99 Å)", "energy_meV_per_magnetic_atom": -57}, {"order": "spins opposed in none of the Pu–Pu pairs at 3.84 Å and 2/3 at 6.99 Å", "energy_meV_per_magnetic_atom": -54}, {"order": "spins opposed in all of the Pu–Pu pairs at 3.84 Å and none at 6.99 Å", "energy_meV_per_magnetic_atom": -41}, {"order": "parallel spins", "energy_meV_per_magnetic_atom": 0}]}, "structure": {"cell": {"a": 6.99, "c": 3.837}, "sites": [["Pu", "1a", 0, 0, 0], ["Ir", "3j", 0.5328, 0.4672, 0], ["Ir", "3k", 0.1987, 0.8013, 0.5], ["Si", "1c", "1/3", "2/3", 0], ["Si", "3k", 0.8023, 0.1977, 0.5]], "relaxed_in": "r²SCAN", "starting_structure": "a calculated one from the Alexandria database"}, "ground_state": {"method": "r²SCAN", "program": "dft", "energy_above_hull_meV_per_atom": 0}, "notes_on_the_results": {"notes": ["By their coarse meshes of k-points, the list's energies can be several meV off.", "Spins are opposed in all of the Pu–Pu pairs at 3.84 Å. The spins form alternating (101) layers, 3.2 Å apart.", "This is the lowest state found from four collinear starts. The list's distances and energies, per Pu, are from rougher runs with fewer k-points, on the structure to which parallel spins first relaxed. With the two compared states relaxed and with the full k-points, this state lies 13.5 meV per Pu below parallel spins.", "Parallel spins gain 48 meV per Pu by a distortion that changes the crystal's symmetry, to which an opposed order led, and the comparison allows for that. Much of that gain may come from another filling of the f orbitals, and not from the atoms' moves.", "In its magnetic order, a distortion shifts atoms by up to 0.01 Å, which is averaged out in the structure that is given.", "The list is from before parallel spins gained 48 meV per Pu, so its differences hold much of that gain, and aren't couplings of the spins."]}}